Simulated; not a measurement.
{"formula": "C5H10ClN3", "space_group": "P2_12_12_1", "property": "electric field gradients and quadrupole couplings", "method": {"name": "r²SCAN+rVV10", "program": "dft", "known_error": "In our tests on 74 crystals, 83 quadrupole couplings of various elements lay typically 10% from the measured ones, and within 25% four times in five, though small ones can be far off."}, "notes": ["The gradients are for atoms at rest. Vzz is the tensor's principal value of largest size. A coupling is the size of eQVzz/h, for the isotope's tabulated quadrupole moment Q (Stone, IAEA, INDC(NDS)-0833, 2021). A site's number counts its element's sites in the structure's order.", "Our tests had no ²H, and no ¹⁴N in a molecule. Where water or a CH₃, NH₃ or NH₄ group turns, a measured coupling is an average, and can be far smaller.", "The remaining notes are on the crystal's structure and ground state.", "In a crystal of molecules, the gap in r²SCAN+rVV10 was typically 35 to 45% narrower than by G₀W₀ in our tests."], "caution": "Some of these results are doubtful; see the notes after them.", "values": {"sites": {"C1": {"Vzz_1e21_V_per_m2": 3.46, "asymmetry": 0.39}, "C2": {"Vzz_1e21_V_per_m2": 1.21, "asymmetry": 0.08}, "C3": {"Vzz_1e21_V_per_m2": -2.17, "asymmetry": 0.86}, "C4": {"Vzz_1e21_V_per_m2": -2.66, "asymmetry": 0.1}, "C5": {"Vzz_1e21_V_per_m2": 3.59, "asymmetry": 0.34}, "H1": {"Vzz_1e21_V_per_m2": 2.41, "asymmetry": 0.03, "isotope": "2H", "quadrupole_coupling_size_MHz": 0.166, "highest_NQR_line_MHz": 0.126}, "H2": {"Vzz_1e21_V_per_m2": 2.75, "asymmetry": 0.08, "isotope": "2H", "quadrupole_coupling_size_MHz": 0.19, "highest_NQR_line_MHz": 0.146}, "H3": {"Vzz_1e21_V_per_m2": 3.1, "asymmetry": 0.06, "isotope": "2H", "quadrupole_coupling_size_MHz": 0.214, "highest_NQR_line_MHz": 0.164}, "H4": {"Vzz_1e21_V_per_m2": 2.89, "asymmetry": 0.09, "isotope": "2H", "quadrupole_coupling_size_MHz": 0.2, "highest_NQR_line_MHz": 0.154}, "H5": {"Vzz_1e21_V_per_m2": 2.39, "asymmetry": 0.06, "isotope": "2H", "quadrupole_coupling_size_MHz": 0.165, "highest_NQR_line_MHz": 0.126}, "H6": {"Vzz_1e21_V_per_m2": 2.62, "asymmetry": 0.05, "isotope": "2H", "quadrupole_coupling_size_MHz": 0.181, "highest_NQR_line_MHz": 0.138}, "H7": {"Vzz_1e21_V_per_m2": 2.78, "asymmetry": 0.07, "isotope": "2H", "quadrupole_coupling_size_MHz": 0.192, "highest_NQR_line_MHz": 0.147}, "H8": {"Vzz_1e21_V_per_m2": 2.56, "asymmetry": 0.06, "isotope": "2H", "quadrupole_coupling_size_MHz": 0.177, "highest_NQR_line_MHz": 0.135}, "H9": {"Vzz_1e21_V_per_m2": 2.66, "asymmetry": 0.09, "isotope": "2H", "quadrupole_coupling_size_MHz": 0.184, "highest_NQR_line_MHz": 0.142}, "H10": {"Vzz_1e21_V_per_m2": 2.63, "asymmetry": 0.08, "isotope": "2H", "quadrupole_coupling_size_MHz": 0.182, "highest_NQR_line_MHz": 0.14}, "N1": {"Vzz_1e21_V_per_m2": -6.66, "asymmetry": 0.56, "isotope": "14N", "quadrupole_coupling_size_MHz": 3.29, "highest_NQR_line_MHz": 2.93}, "N2": {"Vzz_1e21_V_per_m2": 2.56, "asymmetry": 0.21, "isotope": "14N", "quadrupole_coupling_size_MHz": 1.27, "highest_NQR_line_MHz": 1.02}, "N3": {"Vzz_1e21_V_per_m2": 7.92, "asymmetry": 0.94, "isotope": "14N", "quadrupole_coupling_size_MHz": 3.92, "highest_NQR_line_MHz": 3.86}, "Cl": {"Vzz_1e21_V_per_m2": -2.3, "asymmetry": 0.7, "Vzz_axis": "at 85° to the line to its nearest atom, an H", "isotope": "35Cl", "quadrupole_coupling_size_MHz": 4.54, "highest_NQR_line_MHz": 2.45}}}, "structure": {"cell": {"a": 6.892, "b": 9.219, "c": 10.842}, "sites": [["C", "4a", 0.1468, 0.0421, 0.0734], ["C", "4a", 0.1506, 0.4073, 0.025], ["C", "4a", 0.1525, 0.3665, 0.9006], ["C", "4a", 0.1612, 0.5506, 0.5501], ["C", "4a", 0.189, 0.9265, 0.1687], ["H", "4a", 0.0528, 0.2912, 0.365], ["H", "4a", 0.0364, 0.3263, 0.8427], ["H", "4a", 0.0307, 0.4036, 0.0885], ["H", "4a", 0.0928, 0.5111, 0.6331], ["H", "4a", 0.1314, 0.7081, 0.2023], ["H", "4a", 0.1406, 0.7534, 0.0477], ["H", "4a", 0.1341, 0.9595, 0.2586], ["H", "4a", 0.1545, 0.0898, 0.6754], ["H", "4a", 0.205, 0.0106, -0.0162], ["H", "4a", 0.2142, 0.1432, 0.1035], ["N", "4a", 0.0593, 0.5667, 0.4447], ["N", "4a", 0.0987, 0.7857, 0.1355], ["N", "4a", 0.1708, 0.6179, 0.352], ["Cl", "4a", 0.1564, 0.7606, 0.8481]], "relaxed_in": "r²SCAN+rVV10", "starting_structure": "a measured one from the Crystallography Open Database"}, "ground_state": {"method": "r²SCAN+rVV10", "program": "dft", "energy_above_hull_meV_per_atom": 181, "magnetic_order": "none"}, "notes_on_the_results": {"notes": ["By Löwdin's projections, Cl's p orbital along the axis of Vzz holds 1.95 electrons, and the two across it 1.88 each on average. These counts move charge from anions to cations, so they compare only between sites with like neighbours, and to about 0.03 electron. In our tests an imbalance of under 0.2 electron followed the gradient poorly.", "Where the asymmetry is near 1, Vzz's sign and axis say little."]}, "run_times": {"this_property": ["r²SCAN+rVV10 single point with electric field gradients (76 atoms, 60 k-points): 17 s on 16 vCPUs (AMD EPYC).", "r²SCAN+rVV10 single point (76 atoms, 60 k-points): 20 s on 16 vCPUs (AMD EPYC).", "Together these used 9.9 vCPU-minutes."]}}